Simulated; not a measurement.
{"formula": "Ca2Mg3Pt2Sn", "space_group": "Cm", "property": "orbital make-up of the electronic states", "method": {"name": "r²SCAN, with Löwdin's projections of the states", "program": "our DFT code", "known_error": "In our tests on 61 crystals, our DFT code and VASP agreed within 0.05 eV on a centre and 1 point on a share nine times in ten, but another choice of orbitals often changes a share by 10 to 60% of itself, and typically moves a centre by 0.1 eV, or by 0.3 for an early metal's d and 0.7 for a metal's p."}, "notes": ["Our DFT code projects the states on free atoms' orbitals, made orthogonal by Löwdin's method, and our own script averages over energy, so counts and shares are approximate.", "A shell's centre is the mean energy of the middle 80% of its filled states, over all its element's atoms, and its marks are the means around their 10% and 90% points. Its count includes its share of the bonds, so a formally empty shell has one too.", "Energies are from the Fermi level, and states are counted down to −12 eV, or −17 for Sn 5s and Sn 5p. A shell may have gaps between its marks, so its centre is a mean and needn't be a level. Weight in a distant band can pull a mark far out, and the centre too.", "Densities of states are of both spins, and are converged to about 5%, except beside narrow peaks and in dips. Those at the Fermi level are averaged over about 0.1 eV, so beside a steep edge they take in its tail.", "The empty d shell of Ca is projected on for the shares, and not for the counts.", "The d shell of Ca is wide enough to take in part of the neighbours' states, so its weight at the Fermi level can be too high.", "These states are calculated without spin–orbit coupling, which would split Pt 5d and Sn 5p."], "caution": "Some of these results are doubtful; see the notes after them.", "values": {"filled_shells": {"Pt 5d": {"electrons_per_atom": 9.4, "centre_eV": -3.28, "lower_mark_eV": -4.1, "upper_mark_eV": -2.3}, "Sn 5s": {"electrons_per_atom": 1.7, "centre_eV": -7.52, "lower_mark_eV": -9.0, "upper_mark_eV": -2.3}, "Sn 5p": {"electrons_per_atom": 3.6, "centre_eV": -2.75, "lower_mark_eV": -5.2, "upper_mark_eV": -0.4}}, "states_at_the_fermi_level_per_eV_per_atom": 0.41, "mean_states_per_eV_per_atom_in_ranges_from_the_fermi_level": {"−1.5 to 0 eV": 0.42, "−0.3 to 0 eV": 0.45, "0 to 0.3 eV": 0.45, "0 to 1.5 eV": 0.4}, "shares_at_the_fermi_level_percent": {"Sn 5p": 24, "Ca 3d": 23, "Pt 5d": 10, "Sn 5s": 1, "the rest": 42}, "states_at_the_fermi_level_per_eV_per_atom_of_its_element": {"Ca 3d": 0.38, "Pt 5d": 0.17, "Sn 5s": 0.033, "Sn 5p": 0.78}}, "structure": {"cell": {"a": 10.384, "b": 4.328, "c": 8.018, "beta": 90.78}, "sites": [["Ca", "2a", 0, 0, 0], ["Ca", "2a", 0.1193, 0, 0.5056], ["Mg", "2a", 0.3941, 0, 0.3115], ["Mg", "2a", 0.7162, 0, 0.8102], ["Mg", "2a", 0.7184, 0, 0.1948], ["Pt", "2a", 0.2845, 0, 0.0003], ["Pt", "2a", 0.8332, 0, 0.505], ["Sn", "2a", 0.414, 0, 0.699]], "relaxed_in": "r²SCAN", "starting_structure": "a calculated one from the Open Quantum Materials Database"}, "ground_state": {"method": "r²SCAN", "program": "our DFT code", "energy_above_hull_meV_per_atom": 53, "magnetic_order": "none"}, "notes_on_the_results": {"notes": ["Within 1.5 eV of the Fermi level the density of states, per eV and atom and averaged over about 0.1 eV, is highest (0.58) at −0.35 eV. Within 1.5 eV of the Fermi level it is lowest (0.27) at −1.45 eV.", "The rest of the states lies in shells that aren't named, such as most elements' outer s, or in no orbital, as between the atoms. At the Fermi level it is so large that the named shells are a poor description. Most metals' empty p shells aren't projected on, so their neighbours' counts and shares take in part of that weight."]}, "run_times": {"this_property": ["Our DFT code, r²SCAN single point with density of states, 2 runs (8 atoms, 405 k-points, 2,312-point k-mesh for the density of states): 59 to 79 s each on 16 vCPUs (AMD EPYC).", "Of these, the runs added for the analysis of the shells (methods run: r²SCAN) used 16 vCPU-minutes.", "Of these, the runs added for the analysis of the Fermi level (methods run: r²SCAN) used 21 vCPU-minutes.", "A calculation may also rest on runs that weren't added for it."]}}